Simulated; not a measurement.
{"formula": "Tl4Dy3ErS8", "space_group": "R-3m", "property": "band gap", "method": {"name": "HSE06, without phonons or spin–orbit coupling, but for the values that name the coupling", "program": "our DFT code", "known_error": "In our tests on six semiconductors with 4f electrons in the core, HSE06's gap was narrower than the measured one, mostly an edge of absorption, by 0.35 eV on average and by up to 0.6."}, "notes": ["Whether the gap is direct is left open, since the calculated cell is nearly 4 copies of a smaller one, whose bands it folds together.", "Real 4f levels can lie within the gap, and absorb light below it.", "The remaining notes are on the crystal's structure and ground state.", "Dy and Er are calculated as trivalent, with their 4f electrons held in the core, so those moments and levels are left out. Their PAW files are pslibrary's, regenerated with an added f projector that was set by agreement with VASP.", "The ground state's values with spin–orbit coupling are our DFT code's without it, plus the changes that VASP finds in r²SCAN, since our DFT code can't add it with our PAW files that hold 4f electrons in the core."], "caution": "The crystal's structure or ground state is in some doubt; see the notes after the results.", "values": {"band_gap_eV": 2.0, "gap_type": null, "least_direct_gap_eV": null, "band_gap_with_spin_orbit_eV": 1.87}, "structure": {"cell": {"a": 7.948, "c": 22.38}, "sites": [["Tl", "3a", 0, 0, 0], ["Tl", "9e", 0.5, 0, 0], ["Dy", "9d", 0.5, 0, 0.5], ["Er", "3b", 0, 0, 0.5], ["S", "6c", 0, 0, 0.2334], ["S", "18h", 0.1656, 0.8344, 0.5664]], "relaxed_in": "r²SCAN+rVV10", "starting_structure": "a calculated one from the Alexandria database"}, "ground_state": {"method": "r²SCAN+rVV10", "program": "our DFT code", "energy_above_hull_meV_per_atom": 0, "band_gap_eV": 1.67, "band_gap_with_spin_orbit_eV": 1.54, "magnetic_order_without_4f_moments": "none"}, "notes_on_the_results": {"notes": ["The gap with spin–orbit coupling is HSE06's, less the 0.13 eV that the coupling takes from the gap in VASP's r²SCAN on this structure. That is only an estimate, and may be too wide, since VASP's band edges weren't searched for. The coupling can't be added in our DFT code, since our PAW files with 4f electrons in the core are only scalar-relativistic.", "The remaining notes are on the crystal's structure and ground state.", "The ground state's band edges weren't searched for again with spin–orbit coupling, so its gap with that may be too wide."]}, "run_times": {"this_property": ["Our DFT code, HSE06 single point with band energies (16 atoms, 25 k-points, bands at 1 k-point): 94 s on 16 vCPUs (Intel Xeon)."]}}